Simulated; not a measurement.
{"formula": "MnIn2AlS6", "space_group": "C2/c", "property": "Bader charges", "method": {"name": "r²SCAN, with Bader's analysis of the density", "program": "our DFT code", "known_error": "In our tests on over 100 crystals, our DFT code's and VASP's mean charges of an element differed by 0.01 e in the median, and by about 0.3 e at most, in perchlorates, where our DFT code's match a calculation with all the electrons."}, "notes": ["Sites are numbered by element in the order of the structure's list, and are given only where an element's atoms differ by 0.05 e or more.", "A Bader charge is not an oxidation state: in a salt it's usually smaller, and in an alloy it also counts how the atoms share the space.", "Our own script averages the atoms' charges, and gives any maximum of the density on a bond between two like atoms of a non-metal or metalloid to those atoms.", "The remaining notes are on the crystal's structure and ground state.", "r²SCAN can choose the wrong magnetic order, or give one to a crystal that really has none."], "caution": "The crystal's structure or ground state is in some doubt; see the notes after the results.", "structure": {"cell": {"a": 11.94, "b": 10.813, "c": 6.6, "beta": 95.35}, "sites": [["Mn", "4e", 0, 0.0855, 0.25], ["In", "8f", 0.1824, 0.4018, 0.2855], ["Al", "4e", 0, 0.7521, 0.25], ["S", "8f", 0.108, 0.0823, 0.6238], ["S", "8f", 0.1115, 0.2256, 0.0811], ["S", "8f", 0.1297, 0.3946, 0.6373]], "relaxed_in": "r²SCAN", "starting_structure": "a calculated one from the Alexandria database"}, "values": {"mean_charges_e": {"Mn": 1.36, "In": 1.38, "Al": 2.37, "S": -1.08}, "charges_of_unlike_sites_e": {"S1": -1.1, "S2": -1.03, "S3": -1.11}, "mean_basin_volumes_Å3": {"Mn": 10.6, "In": 18.4, "Al": 4.7, "S": 26.7}}, "ground_state": {"method": "r²SCAN", "program": "our DFT code", "energy_above_hull_meV_per_atom": 84, "magnetic_order": "antiferromagnetic"}, "notes_on_the_results": {"notes": ["The remaining notes are on the crystal's structure and ground state.", "In its magnetic order, a distortion strains the crystal by up to 0.2%, which is averaged out in the structure that is given.", "Without a U, the gap in r²SCAN of a compound with moments on an open d shell can be several times too narrow."]}, "run_times": {"this_property": ["Our DFT code, r²SCAN single point with Bader charges (40 atoms, 54 k-points, spin-polarised): 1.8 min on 16 vCPUs (AMD EPYC)."]}}